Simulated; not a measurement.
{"formula": "Cu2InGaTe2Se2", "space_group": "C2", "property": "point defect", "of": {"defect": "In vacancy"}, "method": {"name": "HSE06 supercell at one k-point, with the atoms held where r²SCAN+rVV10 left them after a search in PBEsol, and corrected for its size", "program": "VASP 6.6.1, with our DFT code for the band gap and the permittivities, and pydefect 0.10.1 for the correction", "known_error": "This sort of defect wasn't checked systematically, but donors' levels deeper than 0.1 eV were 0.3 eV from measured ones on average, and anion vacancies' 0.5 eV."}, "notes": ["The remaining notes are on the crystal's structure and ground state.", "r²SCAN+rVV10 puts Cu's and Ag's filled d levels too high, so such a compound's gap is typically 0.6 to 1.1 eV too narrow, and can close.", "With spin–orbit coupling a gap in r²SCAN+rVV10 is usually too narrow, so it needn't be nearer the real one than the gap without."], "caution": "Some of these results are doubtful; see the notes after them.", "structure": {"cell": {"a": 8.336, "b": 11.744, "c": 5.893, "beta": 134.89}, "sites": [["Cu", "2a", 0, 0, 0], ["Cu", "2b", 0, 0.2748, 0.5], ["In", "2a", 0, 0.5055, 0], ["Ga", "2b", 0, 0.769, 0.5], ["Te", "4c", 0.2236, 0.1433, 0.9858], ["Se", "4c", 0.2354, 0.8826, 0.4725]], "relaxed_in": "r²SCAN+rVV10", "starting_structure": "a calculated one from the Materials Project"}, "values": {"host_band_gap_eV": 0.97}, "ground_state": {"method": "r²SCAN+rVV10", "program": "our DFT code", "energy_above_hull_meV_per_atom": 34, "magnetic_order": "none"}, "notes_on_the_results": {"notes": ["Charges from +1 to −3 were calculated, in a supercell of 48 atoms whose images lie 11.0 Å apart. There, at one mean-value k-point, away from Γ, VASP relaxed 28 defect structures with PBEsol, and then, with r²SCAN+rVV10, the best at each charge that the defect held. A relaxation stops, often at its first step in the second functional, once it is predicted to gain under 4 meV more in the first or 8 meV in the second, and that gain is counted. One that runs out of steps may have up to 50 meV left. The size correction (after Kumagai and Oba) uses a static permittivity of 12.0 to 12.6 by axis, from our DFT code's perturbation theory with r²SCAN. That functional gives this crystal a direct gap of only 0.38 eV, so the permittivity is a rough one, from a coarse k-mesh that avoids the points of high symmetry.", "VASP then ran HSE06 on five of the defect's structures and on the perfect cell, with the atoms held. Those are the states that were stable in r²SCAN or might become so, and the hybrid hasn't tested any other charge. The valence-band top is the perfect cell's highest level, moved by r²SCAN's step from its k-point to the true top, and the gap of 1.0 eV is HSE06's by our DFT code. These values leave out spin–orbit coupling, which narrows the ground state's gap by 0.11 eV.", "A carrier is widely spread in the hybrid. In so small a cell its exchange with itself and the size correction then make its level too deep, so that isn't settled. In our tests such acceptors came out 0.15 to 0.35 eV deeper than measured.", "As the Fermi level rises through the gap, the defect's charge goes from 0 to −1, then −2, then −3. (0/−1) isn't settled, and came out 0.21 eV above the valence-band top and 0.76 eV below the conduction-band bottom. (−1/−2) isn't settled, and came out 0.41 eV above the valence-band top and 0.57 eV below the conduction-band bottom. (−2/−3) isn't settled, and came out 0.93 eV above the valence-band top and 0.04 eV below the conduction-band bottom. No positive state was found to be stable in the gap.", "Counting from the valence-band top, the study from r²SCAN+rVV10's energies, in the same gap, has (0/−1) shallow, about 0.031 eV from the valence-band top by a hydrogen-like model; (−1/−2) at 0.30 eV; (−2/−3) at 0.65 eV.", "At a charge of −3, its 2 nearest Se (at first 2.63 Å away) move about 0.2 Å inwards, and its 2 nearest Te (at first 2.77 Å away) move about 0.35 Å inwards. At a charge of −2, with one unpaired electron and 43% of the atoms' spin on two Te, its 2 nearest Se (at first 2.63 Å away) move about 0.2 Å inwards, and its 2 nearest Te (at first 2.77 Å away) move about 0.4 Å inwards. At a charge of −1, its 2 nearest Se (at first 2.63 Å away) move about 0.2 Å inwards, and its 2 nearest Te (at first 2.77 Å away) move about 0.4 Å inwards. At a charge of 0, with one unpaired electron and 46% of the atoms' spin on two Te and one Se, its 2 nearest Se (at first 2.63 Å away) move about 0.2 Å inwards, and its 2 nearest Te (at first 2.77 Å away) move about 0.45 Å inwards.", "At a charge of 0, −1 and −2 a carrier has a wide orbital, which in so small a cell gains up to 0.11 eV too much by exchange with itself, so it may be bound that much less.", "At a charge of −1 or above, the vacancy's holes can bond the anions around it in many ways. So further starting structures brought those anions together, or moved one towards the empty site. The most promising new structures, if any, were also relaxed in r²SCAN+rVV10, and count where it finds them clearly lower. A still lower one isn't ruled out. That near the conduction-band bottom, and at so high a charge, (−2/−3) may not lie in the gap at all, given the error of the correction for the cell's size.", "In r²SCAN another spin lay about as low at a charge of −1. The hybrid wasn't run with that spin, so such a charge may be more stable than it seems here."]}, "run_times": {"this_property": ["Our DFT code, r²SCAN single point, 2 runs (8 atoms): 21 s (48 k-points) and 23 s (200 k-points) on 4 vCPUs.", "Our DFT code, r²SCAN single point with band energies (8 atoms, 128 k-points, bands at 180 k-points): 18 s on 16 vCPUs (AMD EPYC).", "Our DFT code, r²SCAN single point with band energies, 2 runs (8 atoms): 15 s (128 k-points, bands at 5 k-points) and 19 s (112 k-points, bands at 4 k-points) on 4 vCPUs.", "Our DFT code, HSE06 single point with band energies (8 atoms, 75 k-points, bands at 2 k-points): 2.3 min on 16 vCPUs (AMD EPYC).", "Our DFT code, HSE06 single point (8 atoms, 75 k-points): 77 s on 16 vCPUs (AMD EPYC).", "Our DFT code, r²SCAN DFPT permittivity and Born charges with their ground state (8 atoms, 45 k-points): 8.3 min on 4 vCPUs (Intel Xeon 6975P-C).", "Our DFT code, r²SCAN DFPT Γ-point phonons with their ground state (8 atoms, 45 k-points): 45 min on 4 vCPUs (Intel Xeon 6975P-C).", "pydefect, finite-size charge corrections, 33 runs: 2 to 3 s each on 4 vCPUs, summing to 70 s.", "Its runs, timed or not, include those on the perfect crystal, and the semilocal search for the defect's structures."]}}